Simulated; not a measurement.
{"formula": "Sr2CeTa2N6", "space_group": "I4/mmm", "property": "Bader charges", "method": {"name": "r²SCAN, with Bader's analysis of the density", "program": "our DFT code", "known_error": "In our tests on over 100 crystals, our DFT code's and VASP's mean charges of an element differed by 0.01 e in the median, and by about 0.3 e at most, in perchlorates, where our DFT code's match a calculation with all the electrons."}, "notes": ["Sites are numbered by element in the order of the structure's list, and are given only where an element's atoms differ by 0.05 e or more.", "A Bader charge is not an oxidation state: in a salt it's usually smaller, and in an alloy it also counts how the atoms share the space.", "Our own script averages the atoms' charges, and gives any maximum of the density on a bond between two like atoms of a non-metal or metalloid to those atoms.", "The values leave out spin–orbit coupling.", "The remaining notes are on the crystal's structure and ground state.", "The gap in r²SCAN is typically 20 to 30% too narrow, by our tests."], "structure": {"cell": {"a": 3.981, "c": 20.696}, "sites": [["Sr", "4e", 0, 0, 0.1866], ["Ce", "2a", 0, 0, 0], ["Ta", "4e", 0, 0, 0.4022], ["N", "4e", 0, 0, 0.3115], ["N", "8g", 0, 0.5, 0.0718]], "relaxed_in": "r²SCAN", "starting_structure": "a calculated one, made by putting other elements into a structure from the Materials Project or the Crystallography Open Database and relaxing it with the learned potential PET-OMat"}, "values": {"mean_charges_e": {"Sr": 1.51, "Ce": 2.11, "Ta": 2.45, "N": -1.67}, "charges_of_unlike_sites_e": {"N1": -1.71, "N2": -1.65}, "mean_basin_volumes_Å3": {"Sr": 17.5, "Ce": 15.5, "Ta": 11.0, "N": 15.2}}, "ground_state": {"method": "r²SCAN", "program": "our DFT code", "energy_above_hull_meV_per_atom": 0, "magnetic_order": "none"}, "run_times": {"this_property": ["Our DFT code, r²SCAN single point with Bader charges (11 atoms, 256 k-points): 11 s on 4 vCPUs (AMD EPYC)."]}}